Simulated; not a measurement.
{"formula": "InTi4Te8", "space_group": "R3m", "property": "band gap", "method": {"name": "HSE06, without phonons or spin–orbit coupling", "program": "dft", "known_error": "In our tests on 44 magnetic insulators of 3d metals, HSE06 missed the measured gap, mostly an edge of absorption, by 0.7 eV on average, and was usually too wide."}, "notes": ["Whether the gap is direct is judged in the zone of the magnetic cell, which is twice as large as the crystal's primitive cell and folds its bands.", "Spin–orbit coupling, which is left out, may narrow this gap.", "In our tests on 257 tellurides, it took 0.2 eV off the gap in the median, and up to 0.6.", "HSE06 can hold up moments and open a false gap in a compound that is really a metal, as many with one d electron or a mixed valence are.", "HSE06 with spin–orbit coupling isn't set up here for magnets.", "The remaining notes are on the crystal's structure and ground state.", "r²SCAN+rVV10 can choose the wrong magnetic order, or give one to a crystal that really has none."], "caution": "Some of these results are doubtful; see the notes after them.", "structure": {"cell": {"a": 8.047, "c": 19.854}, "sites": [["In", "3a", 0, 0, 0], ["Ti", "3a", 0, 0, 0.3818], ["Ti", "9b", 0.1924, 0.8076, 0.1988], ["Te", "3a", 0, 0, 0.1379], ["Te", "3a", 0, 0, 0.6261], ["Te", "9b", 0.1695, 0.8305, 0.4489], ["Te", "9b", 0.1833, 0.8167, 0.9463]], "relaxed_in": "r²SCAN+rVV10", "starting_structure": "a calculated one from the Alexandria database"}, "values": {"band_gap_eV": 0.66, "gap_type": "indirect, but nearly direct", "least_direct_gap_eV": 0.69, "band_gap_with_spin_orbit_eV": null, "sizes_of_the_largest_moments_within_atomic_spheres_μB": {"Ti": 0.87}}, "ground_state": {"method": "r²SCAN+rVV10", "program": "dft", "energy_above_hull_meV_per_atom": 19, "band_gap_eV": 0.14, "band_gap_with_spin_orbit_eV": 0.0, "magnetic_order": "antiferromagnetic"}, "notes_on_the_results": {"notes": ["HSE06's state is the lower of two that were found with the d or f orbitals filled differently, by 3 meV per atom.", "The remaining notes are on the crystal's structure and ground state.", "The crystal's relaxation began in space group F-43m with 13 atoms in the primitive cell, and didn't keep that symmetry.", "Against the structure on which the magnetic orders were first compared, the lowest one's relaxation shifts atoms by up to 0.11 Å.", "Calculated moments can open a gap as narrow as this crystal's in one that is really a metal, as r²SCAN's do in TaSe₂, though a real gap may also be wider."]}, "run_times": {"this_property": ["HSE06 single point with band energies, 3 runs (26 atoms, 16 k-points, spin-polarised): from 3.2 min (bands at 4 k-points) to 6.9 min (bands at 7 k-points) on 32 vCPUs (Intel Xeon), summing to 14 min.", "PBEsol+U single point, 2 runs (26 atoms, 4 k-points, spin-polarised): 14 to 19 s each on 4 vCPUs (Intel Xeon).", "PBEsol+U search for the lowest filling of the orbitals (26 atoms, 4 k-points, spin-polarised, light settings): 7.7 min on 4 vCPUs (Intel Xeon).", "Together these used 8.2 vCPU-hours."]}}